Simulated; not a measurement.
{"formula": "Bi2MgCrO6", "space_group": "P-1", "property": "magnetic ground state among collinear orders", "method": {"name": "r²SCAN+U (U = 1 eV on Cr)", "program": "dft", "known_error": "On oxides and halides with a U in our tests, it told rightly whether a magnet has a net moment or is an antiferromagnet in 158 of 184, missed measured ordered moments by 0.3 μB on average, and gave an order to 10 of 11 that really have none. Its competing phases and elements may have used any of our builds. Put on one zero, their energies agreed within 0.13 meV per atom in nine of ten, but about one magnetic run in fifty ended in another state."}, "notes": ["The moments are spins alone, and a site's is that within a sphere whose radius is about 0.4 of its atom's shortest bond.", "A label such as O3 counts that element's sites, in the structure's order.", "The values with spin–orbit coupling rest on a further run, with no atom moved and the spins started along c. All the others leave it out.", "The polarisation is averaged over about 0.1 eV.", "With a U, an order of the d orbitals can distort a crystal far more than it really does."], "caution": "Some of these results are doubtful; see the notes after them.", "values": {"magnetic_order": "ferromagnetic", "kind_of_order_is_decided_in_this_method": false, "net_moment_μB_per_formula_unit": 2.0, "magnetisation_T": 0.2, "site_moments_μB": {"Cr": 1.74, "O3": -0.06}, "spin_polarisation_at_fermi_level_percent": 100, "whole_band_gap_of_the_insulating_spin_eV": 1.86, "with_spin_orbit": {"sizes_of_spin_moments_μB": {"Cr": 1.75}, "net_spin_moment_μB_per_formula_unit": 1.99}, "without_it_on_the_same_k_points": {"sizes_of_spin_moments_μB": {"Cr": 1.74}, "net_spin_moment_μB_per_formula_unit": 2.0}, "list_of_orders": [{"order": "parallel spins", "energy_meV_per_magnetic_atom": 0}, {"order": "spins opposed in 2/3 of the Cr–Cr pairs at 5.45 Å, half at 5.53 Å and none at 5.59 Å", "energy_meV_per_magnetic_atom": 5.8}, {"order": "spins opposed in 2/3 of the Cr–Cr pairs at 5.45 Å, 3/4 at 5.53 Å and none at 5.59 Å", "energy_meV_per_magnetic_atom": 8.9}, {"order": "spins opposed in 2/3 of the Cr–Cr pairs at 5.45 Å, all at 5.53 Å and none at 5.59 Å", "energy_meV_per_magnetic_atom": 11.9}]}, "structure": {"cell": {"a": 5.43, "b": 5.458, "c": 5.502, "alpha": 60.74, "beta": 89.56, "gamma": 60.27}, "sites": [["Bi", "2i", 0.2213, 0.5222, 0.7178], ["Mg", "1a", 0, 0, 0], ["Cr", "1f", 0.5, 0, 0.5], ["O", "2i", 0.199, 0.4909, 0.3122], ["O", "2i", 0.1994, 0.9964, 0.3195], ["O", "2i", 0.352, 0.9278, 0.819]], "relaxed_in": "r²SCAN+U (U = 1 eV on Cr)", "starting_structure": "a calculated one from the Alexandria database"}, "ground_state": {"method": "r²SCAN+U", "program": "dft", "energy_above_hull_meV_per_atom": 89}, "notes_on_the_results": {"notes": ["By their coarse meshes of k-points, the list's energies can be several meV off.", "The crystal's relaxation began in space group C2/m with 10 atoms in the primitive cell, and didn't keep that symmetry.", "The magnetic order is undecided, since the lowest states are too close to rank with confidence. One of them has opposed spins and no net moment, and the values are for another.", "This is the lowest state found from 12 collinear starts. The list's distances and energies, per Cr, are from rougher runs with fewer k-points, on the structure to which parallel spins first relaxed. With the two compared states relaxed and with the full k-points, the best other state lies 2.1 meV per Cr higher. The list leaves out further states, from +19.4 up.", "Parallel spins gain 6.5 meV per Cr by a distortion that changes the crystal's symmetry, to which an opposed order led, and the comparison allows for that.", "The electrons with a U may settle in several states, and this is the lowest that a search found in this cell. The orbitals with a U have less symmetry than the starting structure, and the atoms were free to follow.", "It is a half-metal, with its gap in the minority spin.", "The crystal comes out as a metal with its U, which suits insulators: a U favours moments, and an order of charges or orbitals that would open a gap can be missed.", "Spin–orbit coupling takes the ground state's density of states at the Fermi level from 0.07 to 0.09 per eV per atom."]}}